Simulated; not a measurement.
{"formula": "Mg3PN", "space_group": "Pm-3m", "property": "electric field gradients and quadrupole couplings", "method": {"name": "r²SCAN", "program": "dft", "known_error": "In our tests on 74 crystals, 83 quadrupole couplings of various elements lay typically 10% from the measured ones, and within 25% four times in five, though small ones can be far off."}, "notes": ["The gradients are for atoms at rest. Vzz is the tensor's principal value of largest size. A coupling is the size of eQVzz/h, for the isotope's tabulated quadrupole moment Q (Stone, IAEA, INDC(NDS)-0833, 2021).", "The remaining notes are on the crystal's structure and ground state.", "The gap in r²SCAN is typically 20 to 30% too narrow, by our tests."], "caution": "The crystal's structure or ground state is in some doubt; see the notes after the results.", "structure": {"cell": {"a": 4.152}, "sites": [["Mg", "3c", 0, 0.5, 0.5], ["P", "1a", 0, 0, 0], ["N", "1b", 0.5, 0.5, 0.5]], "relaxed_in": "r²SCAN", "starting_structure": "a calculated one from the Open Quantum Materials Database"}, "values": {"sites": {"Mg": {"Vzz_1e21_V_per_m2": -4.98, "asymmetry": 0.0, "Vzz_axis": "along ⟨100⟩ (towards a neighbouring N)", "isotope": "25Mg", "quadrupole_coupling_size_MHz": 24.0, "highest_NQR_line_MHz": 7.2}, "P": {"Vzz_1e21_V_per_m2": 0.0}, "N": {"Vzz_1e21_V_per_m2": 0.0}}}, "ground_state": {"method": "r²SCAN", "program": "dft", "energy_above_hull_meV_per_atom": 14, "magnetic_order": "none"}, "notes_on_the_results": {"notes": ["Among the atoms of Mg, Vzz lies along 3 different directions.", "The remaining notes are on the crystal's structure and ground state.", "The crystal lies 14 meV per atom above another structure of this formula, one built by analogy with a form of Ca₃AsN, in space group Pnma."]}, "run_times": {"this_property": ["r²SCAN single point with electric field gradients (5 atoms, 9×9×9 k-mesh): 3 s on 4 vCPUs (AMD EPYC)."]}}